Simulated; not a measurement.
{"formula": "Nb6CS2", "space_group": "P2_1/c", "property": "relaxed structure and formation energy", "method": {"name": "r²SCAN", "program": "dft", "known_error": "On compounds other than oxides and halides in our tests, it missed measured formation enthalpies by 0.06 eV per atom and volumes by 1.6% on average. Its competing phases and elements may have used any of our builds. Put on one zero, their energies agreed within 0.13 meV per atom in nine of ten, but about one magnetic run in fifty ended in another state."}, "notes": ["A learned potential took the relaxation's first steps, and DFT finished it. No distortion of lower symmetry was looked for, except any that an order of spins or orbitals brings, so the crystal may be unstable against one.", "The hull is built from a list of measured and predicted phases of these elements, in the same method. Most of those were relaxed by a learned potential and then loosely by DFT, which in a few left the potential's cell as it was.", "In our tests the cohesive energies of 22 transition metals missed by 0.4 eV per atom on average, and a compound carries its elements' errors in proportion.", "The states at the Fermi level are averaged over about 0.1 eV.", "A label such as Nb1 counts that element's sites, in the structure's order.", "The formation energy is relative to bcc Nb, graphite and orthorhombic S₈.", "Our list of phases has no other structure of this formula, so none was compared."], "structure": {"cell": {"a": 5.585, "b": 6.059, "c": 9.627, "beta": 122.1}, "sites": [["Nb", "4e", 0.0838, 0.034, 0.2495], ["Nb", "4e", 0.2274, 0.685, 0.0707], ["Nb", "4e", 0.3903, 0.1863, 0.0576], ["C", "2a", 0, 0, 0], ["S", "4e", 0.3274, 0.1203, 0.7643]], "relaxed_in": "r²SCAN", "before_relaxation": {"source": "a calculated one from the Alexandria database", "space_group": "P2_1/c", "cell": {"a": 5.587, "b": 6.095, "c": 9.656, "beta": 121.42}, "sites": [["Nb", "4e", 0.0845, 0.0356, 0.2493], ["Nb", "4e", 0.2282, 0.6849, 0.0703], ["Nb", "4e", 0.3879, 0.1864, 0.058], ["C", "2a", 0, 0, 0], ["S", "4e", 0.3289, 0.1187, 0.765]]}}, "values": {"formation_energy_eV_per_atom": -0.618, "energy_above_hull_meV_per_atom": 111, "cohesive_energy_eV_per_atom": 6.41, "band_gap_eV": 0.0, "states_at_fermi_level_per_eV_per_atom": 0.47, "unenhanced_sommerfeld_coefficient_mJ_per_K2_per_mol_of_atoms": 1.12, "density_g_per_cm3": 7.63, "volume_Å3_per_atom": 15.33, "magnetic_order": "none", "dimensions_of_bonding": 3, "is_polar": false, "nearest_neighbours_Å": {"Nb–C": 2.19, "Nb–S": 2.42}, "neighbours": {"Nb1": "1 C at 2.20 Å, 2 S at 2.42 and 2.46 Å and 12 Nb at 3.03 to 3.41 Å", "Nb2": "1 C at 2.19 Å, 3 S (1 at 2.43, 1 at 2.47 and 1 at 3.09 Å) and 11 Nb at 3.04 to 3.40 Å", "Nb3": "1 C at 2.25 Å, 3 S (1 at 2.45, 1 at 2.49 and 1 at 2.68 Å) and 11 Nb at 3.03 to 3.41 Å", "C": "6 Nb (2 at 2.19, 2 at 2.20 and 2 at 2.25 Å) [CNb₆ octahedron, angles 86 to 94°]", "S": "8 Nb (7 at 2.42 to 2.68 and 1 at 3.09 Å)"}, "lowest_mixture_of_other_formulas": [{"formula": "Nb14S5", "space_group": "Pnma", "share_of_atoms": 0.515, "formation_energy_eV_per_atom": -0.649, "structure_is_from": "the Materials Project"}, {"formula": "Nb2C", "space_group": "Pnma", "share_of_atoms": 0.333, "formation_energy_eV_per_atom": -0.591, "structure_is_from": "the Materials Project"}, {"formula": "Nb3S4", "space_group": "P6_3/m", "share_of_atoms": 0.152, "formation_energy_eV_per_atom": -1.303, "structure_is_from": "the Materials Project"}], "energy_above_that_mixture_meV_per_atom": 111}, "notes_on_the_results": {"notes": ["Through its 1 C and 2 S, Nb1 shares edges with 3 Nb, and corners with 13 Nb (Nb–S/C–Nb 66 to 180°). Through its 1 C and 3 S, Nb2 shares edges with 5 Nb, and corners with 16 Nb (Nb–S/C–Nb 66 to 180°). Through its 1 C and 3 S, Nb3 shares edges with 6 Nb, and corners with 14 Nb (Nb–S/C–Nb 72 to 180°).", "No lower state came from starting with parallel or opposed spins."]}, "run_times": {"relaxation_and_ground_state": ["The learned potential PET-MAD, first guess at the structure, which DFT may not use (18 atoms): 13 s on 4 vCPUs (AMD EPYC).", "r²SCAN single point (18 atoms, 36 k-points, spin-polarised): 26 s on 4 vCPUs (Intel Xeon).", "r²SCAN single point, 10 runs (18 atoms): from 7 s to 46 s (both of those: 120 k-points, spin-polarised, light settings) on 16 vCPUs, summing to 3.0 min.", "r²SCAN relaxation, 2 runs (18 atoms): 23 s (140 k-points, 8 steps) and 56 s (336 k-points, 6 steps) on 16 vCPUs (Intel Xeon).", "r²SCAN single point with band energies (18 atoms, 168 k-points, bands at 251 k-points): 34 s on 16 vCPUs (Intel Xeon).", "Together these used 81 vCPU-minutes."]}}